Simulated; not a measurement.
{"formula": "La6Bi2Sb3Se", "space_group": "C2/m", "property": "orbital make-up of the electronic states", "method": {"name": "r²SCAN+rVV10, with Löwdin's projections of the states", "program": "our DFT code", "known_error": "In our tests on 61 crystals, our DFT code and VASP agreed within 0.05 eV on a centre and 1 point on a share nine times in ten, but another choice of orbitals often changes a share by 10 to 60% of itself, and typically moves a centre by 0.1 eV, or by 0.3 for an early metal's d and 0.7 for a metal's p."}, "notes": ["Our DFT code projects the states on free atoms' orbitals, made orthogonal by Löwdin's method, and our own script averages over energy, so counts and shares are approximate.", "A shell's centre is the mean energy of the middle 80% of its filled states, over all its element's atoms, and its marks are the means around their 10% and 90% points. Its count includes its share of the bonds, so a formally empty shell has one too.", "Energies are from the Fermi level, and states are counted down to −12 eV, or −17 for La 5d, Bi 6s, Bi 6p, Sb 5s, Sb 5p and Se 4p. A shell may have gaps between its marks, so its centre is a mean and needn't be a level. Weight in a distant band can pull a mark far out, and the centre too.", "Densities of states are of both spins, and are converged to about 5%, except beside narrow peaks and in dips. Those at the Fermi level are averaged over about 0.1 eV, so beside a steep edge they take in its tail.", "The rest of the states lies in shells that aren't named, such as most elements' outer s, or in no orbital, as between the atoms. Most metals' empty p shells aren't projected on, so their neighbours' counts and shares take in part of that weight.", "The d shell of La is wide enough to take in part of the neighbours' states, so its weight in the filled states and at the Fermi level can be too high.", "The f shell of La is empty in the free atom, so its count is mixed in from other states, and its weight in the filled states and at the Fermi level depends much on the projection.", "These states are calculated without spin–orbit coupling, which would split Bi 6p, Sb 5p and Se 4p."], "structure": {"cell": {"a": 19.998, "b": 4.59, "c": 9.192, "beta": 103.29}, "sites": [["La", "4i", 0.164, 0, 0.5786], ["La", "4i", 0.1656, 0, 0.086], ["La", "4i", 0.4981, 0, 0.7454], ["Bi", "4i", 0.3348, 0, 0.1688], ["Sb", "2a", 0, 0, 0], ["Sb", "4i", 0.3327, 0, 0.6651], ["Se", "2c", 0, 0, 0.5]], "relaxed_in": "r²SCAN+rVV10", "starting_structure": "a calculated one from the Alexandria database"}, "values": {"filled_shells": {"La 5d": {"electrons_per_atom": 2.0, "centre_eV": null, "lower_mark_eV": null, "upper_mark_eV": -1.1}, "La 4f": {"electrons_per_atom": 0.2, "centre_eV": -1.75, "lower_mark_eV": -4.3, "upper_mark_eV": -0.7}, "Bi 6s": {"electrons_per_atom": 1.6, "centre_eV": -10.64, "lower_mark_eV": -10.8, "upper_mark_eV": -10.3}, "Bi 6p": {"electrons_per_atom": 3.7, "centre_eV": -2.07, "lower_mark_eV": -3.1, "upper_mark_eV": -1.3}, "Sb 5s": {"electrons_per_atom": 1.5, "centre_eV": -9.03, "lower_mark_eV": -9.2, "upper_mark_eV": -8.9}, "Sb 5p": {"electrons_per_atom": 3.7, "centre_eV": -2.23, "lower_mark_eV": -3.1, "upper_mark_eV": -1.4}, "Se 4p": {"electrons_per_atom": 4.6, "centre_eV": -3.98, "lower_mark_eV": -4.3, "upper_mark_eV": -2.9}}, "states_at_the_fermi_level_per_eV_per_atom": 0.23, "mean_states_per_eV_per_atom_in_ranges_from_the_fermi_level": {"−1.5 to 0 eV": 0.28, "−0.3 to 0 eV": 0.19, "0 to 0.3 eV": 0.33, "0 to 1.5 eV": 0.89}, "shares_at_the_fermi_level_percent": {"La 5d": 73, "La 4f": 10, "Sb 5p": 6, "Bi 6p": 5, "Se 4p": 1, "the rest": 4}, "states_at_the_fermi_level_per_eV_per_atom_of_its_element": {"La 5d": 0.34, "La 4f": 0.047, "Bi 6s": 0.001, "Bi 6p": 0.07, "Sb 5s": 0.001, "Sb 5p": 0.058, "Se 4p": 0.031}}, "ground_state": {"method": "r²SCAN+rVV10", "program": "our DFT code", "energy_above_hull_meV_per_atom": 8, "magnetic_order": "none"}, "notes_on_the_results": {"notes": ["Part of La 5d lies far down, among the s bands, which pull its lower mark down to −7.5 eV, and can pull its centre too, which comes out at −2.56 eV, so neither is given as a value.", "Within 1.5 eV of the Fermi level the density of states, per eV and atom and averaged over about 0.1 eV, is highest (3.77) at the upper end of that range. Within 1.5 eV of the Fermi level it is lowest (0.056) at −0.60 eV."]}, "run_times": {"this_property": ["Our DFT code, r²SCAN+rVV10 single point with density of states (12 atoms, 256 k-points, 1,800-point k-mesh for the density of states): 1.9 min on 16 vCPUs (AMD EPYC)."]}}